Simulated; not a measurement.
{"formula": "Rb3FeS3", "space_group": "P2_1/c", "property": "band gap", "method": {"name": "HSE06, without phonons or spin–orbit coupling", "program": "dft", "known_error": "In our tests on 44 magnetic insulators of 3d metals, HSE06 missed the measured gap, mostly an edge of absorption, by 0.7 eV on average, and was usually too wide."}, "notes": ["Whether the gap is direct is judged in the zone of the magnetic cell, which is twice as large as the crystal's primitive cell and folds its bands.", "HSE06 can open a false gap in a magnetic chalcogenide, pnictide or intermetallic compound of V, Cr, Fe, Co or Ni that is really a metal, or make a real gap far too wide: in one of our tests three times the measured one.", "Excitations within a partly filled d shell can absorb light far below this gap.", "The remaining notes are on the crystal's structure and ground state.", "r²SCAN+rVV10 can choose the wrong magnetic order, or give one to a crystal that really has none."], "structure": {"cell": {"a": 7.924, "b": 12.754, "c": 10.262, "beta": 127.07}, "sites": [["Rb", "4e", 0.1121, 0.1349, 0.4853], ["Rb", "4e", 0.1441, 0.0758, 0.8886], ["Rb", "4e", 0.3725, 0.6874, 0.578], ["Fe", "4e", 0.4379, 0.0557, 0.3491], ["S", "4e", 0.1509, 0.1602, 0.196], ["S", "4e", 0.3603, 0.6096, 0.883], ["S", "4e", 0.3815, 0.5531, 0.2553]], "relaxed_in": "r²SCAN+rVV10", "starting_structure": "a calculated one from the Materials Project"}, "values": {"band_gap_eV": 2.89, "gap_type": "direct", "least_direct_gap_eV": 2.89}, "ground_state": {"method": "r²SCAN+rVV10", "program": "dft", "energy_above_hull_meV_per_atom": 0, "band_gap_eV": 1.65, "magnetic_order": "antiferromagnetic"}, "run_times": {"this_property": ["HSE06 single point with band energies (56 atoms, 4 k-points, bands at 3 k-points, spin-polarised): 4.6 min on 32 vCPUs (AMD EPYC)."]}}